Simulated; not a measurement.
{"formula": "K2SO4", "space_group": "Pnma", "property": "electronic permittivity and Born charges", "method": {"name": "HSE06 perturbation theory, with the ions held, on the structure from r²SCAN", "program": "dft", "known_error": "In our tests of HSE06 on 19 crystals without moments, the electronic permittivity was typically 2% from the measured one, and at worst 35% too low."}, "notes": ["The indices and the reflectance, at normal incidence, hold well below the gap and above the vibrations, and the polarisability is by Clausius and Mossotti's relation. A single permittivity is a mean over directions, and the single index and the reflectance follow from the mean electronic permittivity. The principal indices are listed lowest first, and the birefringence is their spread.", "Tensors have x along a and y in the plane of a and b, and a Born tensor is that of the atom at its site's listed position, with a row for each direction of the field. An element's sites are numbered in the structure's order.", "The structure's stability wasn't tested in HSE06.", "The remaining notes are on the crystal's structure and ground state.", "The gap in r²SCAN is typically 20 to 30% too narrow, by our tests."], "caution": "The crystal's structure or ground state is in some doubt; see the notes after the results.", "structure": {"cell": {"a": 7.459, "b": 5.74, "c": 10.038}, "sites": [["K", "4c", 0.0115, 0.25, 0.2013], ["K", "4c", 0.3295, 0.25, 0.9105], ["S", "4c", 0.2672, 0.25, 0.58], ["O", "4c", 0.2013, 0.25, 0.4399], ["O", "4c", 0.4652, 0.25, 0.5834], ["O", "8d", 0.1976, 0.0388, 0.6482]], "relaxed_in": "r²SCAN", "starting_structure": "a measured one from the Crystallography Open Database"}, "values": {"electronic_permittivity": 2.24, "refractive_index": 1.5, "principal_refractive_indices": [1.493, 1.494, 1.498], "birefringence": 0.006, "reflectance_below_the_gap": 0.039, "electronic_polarisability_Å3_per_formula_unit": 7.48, "electronic_permittivity_tensor": [[2.24, 0, 0], [0, 2.23, 0], [0, 0, 2.23]], "born_charges_e": [{"site": "K1", "mean": 1.24, "tensor": [[1.18, 0, 0.01], [0, 1.25, 0], [0, 0, 1.28]]}, {"site": "K2", "mean": 1.2, "tensor": [[1.27, 0, -0.01], [0, 1.17, 0], [0.02, 0, 1.15]]}, {"site": "S", "mean": 3.25, "tensor": [[3.29, 0, -0.02], [0, 3.27, 0], [0.01, 0, 3.18]]}, {"site": "O1", "mean": -1.43, "tensor": [[-1.17, 0, -0.33], [0, -1.08, 0], [-0.32, 0, -2.05]]}, {"site": "O2", "mean": -1.39, "tensor": [[-2.18, 0, 0.01], [0, -0.99, 0], [-0.01, 0, -1.01]]}, {"site": "O3", "mean": -1.43, "tensor": [[-1.2, -0.3, 0.19], [-0.32, -1.82, 0.43], [0.16, 0.43, -1.28]]}]}, "measured": ["Measured: refractive index 1.494 (arcanite, at 589 nm).", "Measured: refractive index 1.4947 (arcanite, at 589 nm).", "Measured: size of the birefringence 0.004."], "ground_state": {"method": "r²SCAN", "program": "dft", "energy_above_hull_meV_per_atom": 0, "magnetic_order": "none"}, "notes_on_the_results": {"notes": ["The remaining notes are on the crystal's structure and ground state.", "Learned potentials relaxed some other structures of this formula and put them higher, and DFT didn't calculate them, so one may still be lower."]}, "run_times": {"this_property": ["HSE06 single point (28 atoms, 8 k-points): 14 s on 16 vCPUs (AMD EPYC).", "HSE06 DFPT permittivity and Born charges with their ground state (28 atoms, 8 k-points, further k-points of its own for the field's response): 67 s on 16 vCPUs (AMD EPYC).", "Together these used 22 vCPU-minutes."]}}